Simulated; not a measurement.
{"formula": "HfZrCu6", "space_group": "Pmm2", "property": "optical response and colour of a metal", "method": {"name": "r²SCAN", "program": "dft", "known_error": "In our tests on 21 metals, its reflectance near 633 nm missed the measured one by 4 percentage points in the median, but by 19 to 28 in copper, TiN and AuAl₂, and in an earlier test by 38 in VN."}, "notes": ["The spectrum is that of independent particles, without local fields or spin–orbit coupling. The free electrons' damping isn't calculated, but taken as 0.1 eV. The transitions between bands are smeared by 0.1 eV, and their lifetimes, which would smooth peaks and dips, are left out.", "A reflectance is a flat surface's at normal incidence, and the colour is that of its mirror reflection in daylight. They and ε are means over polarisations. The film is free-standing and has that mean ε, and the sunlight is AM1.5G. The sphere is far smaller than the wavelength, and a value for a range is a mean over photon energy.", "r²SCAN puts the filled d bands of Cu too high, so any transitions from them begin too low, in a true metal by some tenths of an eV.", "The lowest plasmon is taken as the first energy at which ε₁ rises through zero with an ε₂ under 2, or under 5 if that zero is sharp. The strongest peak of energy loss can lie far higher. Over 8 eV ε₁ often grazes zero, so the plasmon can be many eV wide, and another zero could have counted. Its energy hasn't been tested against measurement."], "values": {"unscreened_plasma_energy_of_free_electrons_eV": 4.25, "least_unscreened_plasma_energy_over_polarisations_eV": 3.61, "polarisation_of_plasmon_and_onset": "along b", "lowest_plasmon_eV": 14.3, "interband_onset_eV": null, "reflectance_percent": {"450 nm": 50, "550 nm": 49, "633 nm": 53, "650 nm": 54}, "permittivity_at_633_nm": {"ε1": 1.9, "ε2": 16}, "interband_ε2": {"0.5 eV": 56, "0.75 eV": 37, "1 eV": 28, "1.25 eV": 23, "1.5 eV": 18, "2 eV": 16, "3 eV": 13, "5 eV": 11}, "colour_CIELAB": {"L*": 76, "a*": 3, "b*": 0, "C*": 3}, "sunlight_absorbed_by_an_opaque_piece_percent": 43, "daylight_through_a_10_nm_film_percent": 27, "width_of_hyperbolic_range_eV": 0.0, "absorption_of_a_small_sphere_in_water_um2_per_um3": {"400 to 700 nm": 17, "700 to 1350 nm": 5.5}, "mean_interband_ε2_from_800_to_2500_nm": 30}, "structure": {"cell": {"a": 4.408, "b": 5.631, "c": 4.523}, "sites": [["Hf", "1a", 0, 0, 0], ["Zr", "1d", 0.5, 0.5, 0.3114], ["Cu", "1b", 0, 0.5, 0.9563], ["Cu", "1c", 0.5, 0, 0.348], ["Cu", "2g", 0, 0.2537, 0.4956], ["Cu", "2h", 0.5, 0.2384, 0.8163]], "relaxed_in": "r²SCAN", "starting_structure": "a calculated one from the Open Quantum Materials Database"}, "ground_state": {"method": "r²SCAN", "program": "dft", "energy_above_hull_meV_per_atom": 42, "magnetic_order": "none"}, "notes_on_the_results": {"notes": ["The free electrons' plasma energy is 4.25 eV (3.6 along a, 5.1 along b and 3.9 along c). The plasmon is given for light polarised along b, where the crystal conducts best. That polarisation's ε₁ first rises through zero at 2.49 eV, but with an ε₂ of 8.8 that is too damped to count as a plasmon. The lowest zero that is sharp, or has little loss, is the plasmon at 14.30 eV.", "For light polarised along b, the ε₂ of the transitions between bands is already over 1 at 0.3 eV, the lowest energy that is looked at, so no onset is given. A clear window, in which it stays under 1 just above the plasmon, is looked for only where the plasmon lies under 5 eV.", "At 633 nm, by axis, ε is 5.1 + 14i along a, −7.3 + 9.5i along b and 8.0 + 24i along c. Depending on the polarisation, it reflects 43% along a, 62% along b and 53% along c, a contrast of 19 points.", "The absorption of a small sphere of it in water has no strong, clear peak between 0.5 and 5 eV, but rises to 44 μm² per μm³ by 5 eV. The sphere's plasmon needs ε₁ near −3.5 and a small ε₂.", "From 0.94 eV to 2.49 eV, ε₁ is negative for one polarisation and positive for another, and that is the widest of several such stretches. But to count as hyperbolic it has to be larger in size than ε₂ in both, and no such range is 0.05 eV wide. Within that stretch it comes nearest at 2.11 eV, where ε is 7.2 + 14i along a, −4.6 + 9.0i along b and 6.2 + 24i along c."]}, "run_times": {"this_property": ["r²SCAN single point with independent-particle optics (8 atoms, 500 k-points, 123 bands, k·p interpolation between the k-points): 1.9 min on 4 vCPUs (AMD EPYC)."]}}